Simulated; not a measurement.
{"formula": "K2CeS3", "space_group": "C2/m", "property": "orbital make-up of the electronic states", "method": {"name": "r²SCAN+rVV10, with Löwdin's projections of the states", "program": "our DFT code", "known_error": "In our tests on 61 crystals, our DFT code and VASP agreed within 0.05 eV on a centre and 1 point on a share nine times in ten, but another choice of orbitals often changes a share by 10 to 60% of itself, and typically moves a centre by 0.1 eV, or by 0.3 for an early metal's d and 0.7 for a metal's p."}, "notes": ["Our DFT code projects the states on free atoms' orbitals, made orthogonal by Löwdin's method, and our own script averages over energy, so counts and shares are approximate.", "A shell's centre is the mean energy of the middle 80% of its filled states, over all its element's atoms, and its marks are the means around their 10% and 90% points. Its count includes its share of the bonds, so a formally empty shell has one too.", "Energies are from the valence-band top, and states are counted down to −12 eV, or −17 for K 3p, Ce 5d and S 3p. A shell may have gaps between its marks, so its centre is a mean and needn't be a level. Weight in a distant band can pull a mark far out, and the centre too.", "The shares of the highest filled and the lowest empty state are means over any states that are degenerate with them. Those within 0.3 eV can differ, since a flatter band nearby can outweigh that state.", "The rest of the states lies in shells that aren't named, such as most elements' outer s, or in no orbital, as between the atoms. Most metals' empty p shells aren't projected on, so their neighbours' counts and shares take in part of that weight.", "The d shell of Ce is wide enough to take in part of the neighbours' states, so its weight in the filled states can be too high.", "These states are calculated without spin–orbit coupling, which would split Ce 4f.", "The remaining notes are on the crystal's structure and ground state.", "r²SCAN leaves the 4f electron of trivalent Ce at the Fermi level, which can make an insulator a metal. A partly filled 4f shell has several states in r²SCAN, and a calculation can end in one that is up to 0.1 eV per atom above the lowest.", "The gap in r²SCAN+rVV10 is typically 20 to 30% too narrow, by our tests."], "caution": "The crystal's structure or ground state is in some doubt; see the notes after the results.", "values": {"filled_shells": {"K 3p": {"electrons_per_atom": 6.0, "centre_eV": -12.29, "lower_mark_eV": -12.5, "upper_mark_eV": -11.7}, "Ce 5d": {"electrons_per_atom": 2.1, "centre_eV": null, "lower_mark_eV": null, "upper_mark_eV": -0.8}, "Ce 4f": {"electrons_per_atom": 1.0, "centre_eV": -0.35, "lower_mark_eV": -1.0, "upper_mark_eV": -0.1}, "S 3p": {"electrons_per_atom": 4.8, "centre_eV": -0.89, "lower_mark_eV": -1.8, "upper_mark_eV": -0.1}}, "shares_within_0.3_eV_of_the_valence_band_top_percent": {"S 3p": 83, "Ce 4f": 13, "Ce 5d": 1, "the rest": 3}, "shares_within_0.3_eV_of_the_conduction_band_bottom_percent": {"Ce 4f": 97, "S 3p": 2, "Ce 5d": 1, "the rest": 1}, "shares_of_the_highest_filled_state_percent": {"S 3p": 88, "Ce 4f": 9, "the rest": 3}, "shares_of_the_lowest_empty_state_percent": {"Ce 4f": 99, "S 3p": 1}}, "structure": {"cell": {"a": 7.294, "b": 12.611, "c": 7.623, "beta": 108.77}, "sites": [["K", "2a", 0, 0, 0], ["K", "2d", 0, 0.5, 0.5], ["K", "4g", 0, 0.3452, 0], ["Ce", "4h", 0, 0.1677, 0.5], ["S", "4i", 0.1991, 0, 0.7067], ["S", "8j", 0.2426, 0.1862, 0.29]], "relaxed_in": "r²SCAN+rVV10", "starting_structure": "a calculated one from the Alexandria database"}, "ground_state": {"method": "r²SCAN+rVV10", "program": "our DFT code", "energy_above_hull_meV_per_atom": 0, "magnetic_order": "none"}, "notes_on_the_results": {"notes": ["Part of Ce 5d lies far down, among the s bands, which pull its lower mark down to −10.6 eV, and can pull its centre too, which comes out at −2.58 eV, so neither is given as a value.", "The highest energy at which K 3p holds most of the states is −11.87 eV, and the next band begins 0.75 eV above that.", "The remaining notes are on the crystal's structure and ground state.", "Its Ce comes out tetravalent, with no moment, which is doubtful in a compound without N, O, F or Cl: in our tests Ce was trivalent in all 30 such compounds that had a gap and a measured structure, though most of their formulas ask for that. So the real crystal, if it exists, may have moments on Ce, and then a narrower gap or none, whatever the method's usual error."]}, "run_times": {"this_property": ["Our DFT code, r²SCAN+rVV10 single point with density of states (12 atoms, 4×4×4 k-mesh, 648-point k-mesh for the density of states): 56 s on 16 vCPUs (Intel Xeon)."]}}